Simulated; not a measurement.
{"material": "Ccce AuSn₄(001) on P-3m1 Sb₂Te(0001)", "family": "joints between two conductors", "design": {"substrate": "Sb2Te", "film": "AuSn4", "fit": 1}, "method": "One abrupt interface between two stoichiometric slabs in vacuum, at 0 K, with the film strained to the substrate. Indices are on the axes of each space group's standard setting. Each crystal was relaxed beforehand in r²SCAN+rVV10 in VASP. The learned potential PET-MAD ranked its faces and endings, and with D3 chose the arrangement, and but for magnetic metals and some other magnets set the film's thinning and inner displacements and each slab's far face, which DFT holds as they are. r²SCAN+rVV10 in our DFT code (PAW, 480 eV, dipole correction) relaxed up to 6 Å on each side of the interface, and the same atoms of each slab alone, for up to three pairs of endings. The values are those of the pair with the highest work of separation less the cost of its two cuts, which is the potential's less what the bare slabs gain in DFT.", "check_against_measurements": {"summary": "The works were compared with published values for 30 pairs. The 6 pairs of solid elements, whose values rest on estimated surface energies, were 0.27 J/m² off (root mean square), but the 24 of a metal on a carbide, nitride or boride, mostly measured as liquid drops and then raised by 28% (the median by which the solid metals' calculated surface energies exceed their liquids' measured surface tensions), were 1.3 J/m² too high on average, and their differences hardly beat predicting none (1.15 against 1.26 J/m²). The work functions of 41 faces, nearly all of elements, were 0.31 eV off, and 0.11 eV too low on average. Works between other compounds, and the distance, are unchecked. About a fifth of the library was added after this comparison: most of its magnets, ordered alloys and semimetals, every crystal of over 24 atoms, and those with Pr, Nd or a noble gas.", "properties": {"work of separation": {"bar": "missed, with an error in a change of 1.18 J/m², against a bar of 0.45 and 1.44 for predicting no change", "least_change_taken_as_resolved": "1.45 J/m²"}, "contact potential": {"bar": "missed, with an error in a change of 0.41 eV, against a bar of 0.30 and 0.82 for predicting no change", "least_change_taken_as_resolved": "0.45 eV"}}}, "warnings": ["Nothing tests how far the two crystals would react in time, or whether this interface could be grown. Other faces, endings or oxygen contents can give very different values."], "caution": "Some of these results are doubtful; see the notes after them.", "substrate": {"formula": "Sb2Te", "space_group": "P-3m1", "lattice_lengths_A": [4.316, 4.316, 17.768], "face": "(0001)", "cells_in_the_ending": 1, "outer_planes_before_relaxing": "Sb, Sb at 1.5 Å", "on_the_relaxed_bare_face": "each element's outermost atom lies at a depth of 0.0 Å for Sb and 7.9 Å for Te", "bare_work_function_eV": 4.35}, "film": {"formula": "AuSn4", "space_group": "Ccce", "lattice_lengths_A": [6.533, 11.803, 6.516], "face": "(001)", "cells_in_the_ending": 1, "outer_planes_before_relaxing": "Sn₂, Au at 1.1 Å, Sn₂ at 2.2 Å", "on_the_relaxed_bare_face": "each element's outermost atom lies at a depth of 0.0 Å for Sn and 1.4 Å for Au", "note": "The lattice lengths are the unstrained crystal's, and the bare levels the strained film's.", "bare_work_function_eV": 4.32}, "fit": "3 cells of AuSn₄(001) on 7 of Sb₂Te(0001), with [310] along [5-4-10], in 112.9 Å² and 123 atoms; the film is strained by +0.9% and −3.3% in the plane and +1.5% along its normal", "values": {"work_of_separation_J_per_m2": 0.51, "shortest_distance_across_A": 2.97, "contact_potential_eV": -0.03}, "standard_errors": {"contact_potential_eV": 0.06}, "definitions": {"work_of_separation_J_per_m2": "The energy to part the interface into two relaxed slabs, with the film still strained.", "shortest_distance_across_A": "The shortest distance between an atom of the substrate and one of the film.", "contact_potential_eV": "The film's work function less the substrate's, on the bare faces that join.", "standard_errors": "Rough allowances for tied endings, a field in a slab, charge in r²SCAN's bands or a semimetal's gap on the k-mesh. They aren't statistical, and leave out the method's own error."}, "search": ["the learned potential PET-MAD, with D3's dispersion, relaxed 32 placings of 2 pairs of endings, and has a work of separation of 0.54 J/m² for this one", "Sb₂Te ends, before relaxing and in one cell of its face, in Sb, Sb at 1.5 Å", "AuSn₄ ends, before relaxing and in one cell of its face, in Sn₂, Au at 1.1 Å, Sn₂ at 2.2 Å"], "other_endings": ["in the same DFT with Sb₂Te ending in Te, Sb at 1.7 Å, which ranks 0.11 J/m² behind: contact potential −0.08 eV and work of separation 0.40 J/m², with a bare work function of 4.40 eV for Sb₂Te and Sn–Te nearest across (its joined cell's furthest atom, of Sn, moved 0.77 Å)"], "bonding": "shortest distance across 2.97 Å (Sn–Sb, the film's atom first); contacts within 1.17 times their covalent radii and 0.7 Å of both atoms' shortest: Sn–Sb 3.5 per nm² at 2.97–3.24 Å", "structure": {"cell_A": [[-2.158, 11.213, 0.0], [-8.631, -7.475, 0.0], [0.0, 0.0, 43.2]], "symbols": "Te Sb Te Sb Te Sb Sb Sb Sb Te Sb Te Sb Te Sb Sb Sb Sb Te Sb Te Sb Te Sb Sb Sb Sb Te Sb Te Sb Te Sb Sb Sb Sb Te Sb Te Sb Te Sb Sb Sb Sb Te Sb Te Sb Te Sb Sb Sb Sb Te Sb Te Sb Te Sb Sb Sb Sb Sn Sn Au Sn Sn Sn Sn Au Sn Sn Sn Sn Au Sn Sn Sn Sn Au Sn Sn Sn Sn Au Sn Sn Sn Sn Au Sn Sn Sn Sn Au Sn Sn Sn Sn Au Sn Sn Sn Sn Au Sn Sn Sn Sn Au Sn Sn Sn Sn Au Sn Sn Sn Sn Au Sn Sn", "substrate_atoms": 63, "positions_from_the_learned_potential_A": [[-6.47, -1.24, 6.81], [-4.31, -2.49, 8.48], [-6.47, -3.74, 10.45], [-6.47, -1.25, 12.37], [-4.32, -2.49, 14.06], [-6.47, -3.74, 16.61], [-6.47, -1.24, 18.11], [-4.26, -2.5, 20.32], [-6.48, -3.72, 21.73], [-8.63, 2.49, 6.81], [-6.47, 1.25, 8.48], [-8.63, 0.0, 10.45], [-8.63, 2.49, 12.37], [-6.47, 1.25, 14.06], [-8.63, 0.0, 16.61], [-8.62, 2.49, 18.14], [-6.52, 1.23, 20.38], [-8.62, 0.02, 21.98], [-4.32, 2.49, 6.81], [-2.15, 1.25, 8.48], [-4.32, 0.0, 10.45], [-4.32, 2.49, 12.37], [-2.16, 1.25, 14.06], [-4.32, 0.0, 16.61], [-4.31, 2.51, 18.13], [-2.17, 1.16, 20.35], [-4.32, -0.02, 21.92], [-6.47, 6.23, 6.81], [-4.31, 4.99, 8.48], [-6.47, 3.74, 10.45], [-6.47, 6.23, 12.37], [-4.32, 4.98, 14.06], [-6.47, 3.74, 16.61], [-6.47, 6.23, 18.13], [-4.31, 5.01, 20.35], [-6.48, 3.66, 21.95], [-8.63, -4.98, 6.81], [-8.63, 4.99, 8.48], [-8.63, -7.47, 10.45], [-8.63, -4.98, 12.37], [-8.63, 4.98, 14.06], [0.0, 0.0, 16.61], [-8.61, -4.99, 18.13], [-8.67, 4.93, 20.36], [-2.17, 11.2, 21.96], [-2.16, 6.23, 6.81], [-8.63, -2.49, 8.48], [-2.16, 3.74, 10.45], [-2.16, 6.23, 12.37], [-8.63, -2.49, 14.06], [-2.16, 3.74, 16.61], [-2.18, 6.22, 18.14], [-8.62, -2.38, 20.3], [-2.1, 3.75, 21.74], [-2.16, -1.24, 6.81], [-2.15, 8.73, 8.48], [-4.32, 7.48, 10.45], [-2.16, -1.25, 12.37], [-2.16, 8.72, 14.06], [-4.32, 7.48, 16.61], [-2.16, -1.24, 18.12], [-2.15, 8.72, 20.42], [-4.33, 7.49, 21.95], [-5.73, 0.48, 36.39], [-8.69, -0.98, 36.39], [-6.13, 2.87, 35.11], [-8.77, 3.64, 34.4], [-5.65, -4.13, 34.41], [-6.51, 1.02, 33.09], [-7.92, -1.51, 33.09], [-8.29, 5.36, 32.08], [-7.95, 2.69, 30.98], [-6.48, -3.19, 30.99], [-5.79, 0.21, 29.86], [-8.64, -0.7, 29.86], [-6.16, 2.87, 28.73], [-8.7, 3.56, 27.77], [-5.73, -4.07, 27.84], [-6.63, 1.13, 26.37], [-7.88, -1.66, 26.2], [-8.24, 5.36, 25.72], [-8.14, 2.95, 24.44], [-5.97, -3.36, 24.61], [-7.88, -5.75, 36.39], [-2.22, 0.27, 36.39], [-8.29, -3.36, 35.11], [-2.29, 4.88, 34.4], [-9.96, 0.85, 34.41], [-8.67, -5.21, 33.09], [-1.44, -0.26, 33.09], [-1.82, 6.61, 32.08], [-1.47, 3.94, 30.98], [-2.17, 9.27, 30.99], [-7.95, -6.02, 29.86], [-2.17, 0.55, 29.86], [-8.28, -3.35, 28.66], [-2.21, 4.8, 27.87], [-10.04, 0.97, 27.74], [-8.69, -5.03, 26.24], [-1.3, -0.3, 26.54], [-1.9, 6.59, 25.74], [-1.99, 4.11, 24.67], [-2.29, 9.0, 24.49], [-3.57, 6.71, 36.39], [-6.53, 5.25, 36.39], [-3.97, 9.1, 35.11], [-4.45, -1.35, 34.4], [-3.49, 2.1, 34.41], [-4.36, 7.25, 33.09], [-5.76, 4.72, 33.09], [-3.98, 0.38, 32.08], [-3.63, -2.29, 30.98], [-4.32, 3.04, 30.99], [-3.63, 6.43, 29.86], [-6.48, 5.53, 29.86], [-3.95, 9.1, 28.78], [-4.37, -1.51, 27.8], [-3.59, 2.26, 27.82], [-4.5, 7.34, 26.49], [-5.65, 4.51, 26.32], [-3.95, 0.38, 25.87], [-3.35, -1.88, 24.4], [-4.51, 2.55, 24.29]], "relaxed_positions_A": [[-6.47, -1.24, 6.81], [-4.31, -2.49, 8.48], [-6.47, -3.74, 10.45], [-6.47, -1.25, 12.37], [-4.32, -2.49, 14.06], [-6.47, -3.74, 16.61], [-6.48, -1.24, 18.12], [-4.28, -2.46, 20.37], [-6.5, -3.71, 21.76], [-8.63, 2.49, 6.81], [-6.47, 1.25, 8.48], [-8.63, 0.0, 10.45], [-8.63, 2.49, 12.37], [-6.47, 1.25, 14.06], [-8.63, 0.0, 16.61], [-8.62, 2.49, 18.14], [-6.53, 1.26, 20.44], [-8.63, 0.04, 22.06], [-4.32, 2.49, 6.81], [-2.15, 1.25, 8.48], [-4.32, 0.0, 10.45], [-4.32, 2.49, 12.37], [-2.16, 1.25, 14.06], [-4.32, 0.0, 16.61], [-4.31, 2.5, 18.14], [-2.19, 1.17, 20.42], [-4.35, 0.02, 22.0], [-6.47, 6.23, 6.81], [-4.31, 4.99, 8.48], [-6.47, 3.74, 10.45], [-6.47, 6.23, 12.37], [-4.32, 4.98, 14.06], [-6.47, 3.74, 16.61], [-6.47, 6.23, 18.13], [-4.34, 5.03, 20.37], [-6.47, 3.69, 22.04], [-8.63, -4.98, 6.81], [-8.63, 4.99, 8.48], [-8.63, -7.47, 10.45], [-8.63, -4.98, 12.37], [-8.63, 4.98, 14.06], [0.0, 0.0, 16.61], [-8.62, -4.99, 18.14], [-8.67, 4.9, 20.45], [-2.19, 11.23, 22.06], [-2.16, 6.23, 6.81], [-8.63, -2.49, 8.48], [-2.16, 3.74, 10.45], [-2.16, 6.23, 12.37], [-8.63, -2.49, 14.06], [-2.16, 3.74, 16.61], [-2.18, 6.22, 18.15], [-8.64, -2.34, 20.34], [-2.13, 3.77, 21.76], [-2.16, -1.24, 6.81], [-2.15, 8.73, 8.48], [-4.32, 7.48, 10.45], [-2.16, -1.25, 12.37], [-2.16, 8.72, 14.06], [-4.32, 7.48, 16.61], [-2.15, -1.25, 18.12], [-2.16, 8.75, 20.53], [-4.35, 7.48, 22.0], [-5.71, 0.48, 36.41], [-8.67, -0.98, 36.42], [-6.11, 2.87, 35.13], [-8.75, 3.63, 34.42], [-5.63, -4.13, 34.43], [-6.5, 1.02, 33.11], [-7.9, -1.51, 33.11], [-8.27, 5.36, 32.1], [-7.93, 2.69, 31.01], [-6.46, -3.19, 31.01], [-5.77, 0.2, 29.88], [-8.62, -0.7, 29.88], [-6.16, 2.87, 28.75], [-8.71, 3.56, 27.81], [-5.69, -4.09, 27.85], [-6.63, 1.1, 26.39], [-7.88, -1.69, 26.23], [-8.23, 5.33, 25.74], [-8.19, 2.9, 24.5], [-5.94, -3.39, 24.66], [-7.87, -5.75, 36.41], [-2.2, 0.27, 36.42], [-8.27, -3.36, 35.13], [-2.28, 4.88, 34.42], [-9.95, 0.85, 34.43], [-8.65, -5.21, 33.11], [-1.42, -0.26, 33.11], [-1.8, 6.6, 32.1], [-1.46, 3.94, 31.01], [-2.15, 9.27, 31.01], [-7.93, -6.03, 29.88], [-2.15, 0.55, 29.88], [-8.25, -3.37, 28.68], [-2.2, 4.78, 27.91], [-10.01, 0.97, 27.79], [-8.66, -5.01, 26.26], [-1.26, -0.27, 26.64], [-1.9, 6.59, 25.8], [-2.0, 4.1, 24.73], [-2.31, 9.01, 24.59], [-3.55, 6.71, 36.41], [-6.51, 5.25, 36.42], [-3.95, 9.1, 35.13], [-4.43, -1.35, 34.42], [-3.47, 2.1, 34.43], [-4.34, 7.25, 33.11], [-5.74, 4.72, 33.11], [-3.96, 0.37, 32.1], [-3.62, -2.29, 31.01], [-4.31, 3.04, 31.01], [-3.61, 6.43, 29.88], [-6.47, 5.53, 29.88], [-3.94, 9.08, 28.8], [-4.37, -1.52, 27.86], [-3.58, 2.25, 27.88], [-4.52, 7.31, 26.57], [-5.65, 4.5, 26.38], [-3.92, 0.36, 25.93], [-3.3, -1.9, 24.5], [-4.53, 2.53, 24.37]], "largest_force_eV_per_A": 0.021}, "notes_on_the_results": {"warnings": ["Sb₂Te has few states at its Fermi level, which its faces, strain or doping can therefore move, and it's calculated without spin–orbit coupling. On this k-mesh its slab shows a gap of 0.13 eV, within which that level is unsure, and the standard errors allow half of it."]}, "run_times": ["structure search with the learned potential PET-MAD and D3 (123 atoms): 180 s on 16 vCPUs (AMD EPYC).", "r²SCAN+rVV10 relaxation of a slab in our DFT code, 5 runs (60 to 123 atoms): 29 to 413 s each on 16 vCPUs (AMD EPYC).", "r²SCAN+rVV10 single point of a slab in our DFT code, 2 runs (123 atoms): 538 to 815 s each on 60 vCPUs (AMD EPYC, Intel Xeon).", "r²SCAN+rVV10 single point of a slab in our DFT code, 3 runs (60 to 63 atoms): 100 to 428 s each on 16 vCPUs (AMD EPYC, Intel Xeon)."]}